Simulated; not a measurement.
{"formula": "MgTaMn4", "space_group": "F-43m", "property": "relaxed structure and formation energy", "method": {"name": "r²SCAN", "program": "dft", "known_error": "On magnetic metals in our tests, it missed measured formation enthalpies by 0.08 eV per atom and volumes by 2% on average. Its competing phases and elements may have used any of our builds. Put on one zero, their energies agreed within 0.13 meV per atom in nine of ten, but about one magnetic run in fifty ended in another state."}, "notes": ["A learned potential took the relaxation's first steps, and DFT finished it. No distortion of lower symmetry was looked for, except any that an order of spins or orbitals brings, so the crystal may be unstable against one.", "The values with spin–orbit coupling rest on a further run, with no atom moved and the spins started along c. All the others leave it out.", "The hull is built from a list of measured and predicted phases of these elements, in the same method. Most of those were relaxed by a learned potential and then loosely by DFT, which in a few left the potential's cell as it was.", "In our tests the cohesive energies of 22 transition metals missed by 0.4 eV per atom on average, and a compound carries its elements' errors in proportion.", "The states at the Fermi level are averaged over about 0.1 eV.", "The formation energy is relative to hcp Mg, bcc Ta and antiferromagnetic δ-Mn (lower in r²SCAN than its usual form).", "Our list of phases has no other structure of this formula, so none was compared.", "r²SCAN can give a metal moments that are too large, or that the real one lacks, and can choose the wrong order."], "caution": "Some of these results are doubtful; see the notes after them.", "values": {"formation_energy_eV_per_atom": 0.09, "energy_above_hull_meV_per_atom": 136, "cohesive_energy_eV_per_atom": 3.67, "band_gap_eV": 0.0, "states_at_fermi_level_per_eV_per_atom": 0.52, "unenhanced_sommerfeld_coefficient_mJ_per_K2_per_mol_of_atoms": 1.22, "density_g_per_cm3": 8.29, "volume_Å3_per_atom": 14.2, "magnetic_order": "antiferromagnetic", "kind_of_order_is_decided_in_this_method": true, "net_moment_μB_per_formula_unit": 0.0, "formation_energy_with_spin_orbit_eV_per_atom": 0.089, "band_gap_with_spin_orbit_eV": 0.0, "states_at_fermi_level_with_spin_orbit_per_eV_per_atom": 0.52, "dimensions_of_bonding": 3, "is_polar": false, "nearest_neighbours_Å": {"Mn–Mn": 2.46, "Mg–Mn": 2.89, "Ta–Mn": 2.9}, "neighbours": {"Mg": "12 Mn at 2.89 Å and 4 Ta at 3.02 Å", "Ta": "12 Mn at 2.90 Å and 4 Mg at 3.02 Å", "Mn": "6 Mn (3 at 2.46 and 3 at 2.48 Å), 3 Mg at 2.89 Å and 3 Ta at 2.90 Å [icosahedron]"}, "lowest_mixture_of_other_formulas": [{"formula": "MgMn", "space_group": "Fd-3m", "share_of_atoms": 0.333, "formation_energy_eV_per_atom": -0.008, "structure_is_by_analogy": true}, {"formula": "TaMn", "space_group": "Pm-3m", "share_of_atoms": 0.333, "formation_energy_eV_per_atom": -0.131, "structure_is_by_analogy": true}, {"formula": "Mn", "share_of_atoms": 0.333}], "energy_above_that_mixture_meV_per_atom": 136}, "structure": {"cell": {"a": 6.985}, "sites": [["Mg", "4a", 0, 0, 0], ["Ta", "4c", 0.25, 0.25, 0.25], ["Mn", "16e", 0.6257, 0.6257, 0.6257]], "relaxed_in": "r²SCAN", "before_relaxation": {"source": "a calculated one from the Alexandria database", "space_group": "F-43m", "cell": {"a": 6.794}, "sites": [["Mg", "4a", 0, 0, 0], ["Ta", "4c", 0.25, 0.25, 0.25], ["Mn", "16e", 0.6254, 0.6254, 0.6254]]}}, "notes_on_the_results": {"notes": ["In its magnetic order, a distortion strains the crystal by up to 0.6% and shifts atoms by up to 0.03 Å, which is averaged out in the structure that is given."]}, "run_times": {"relaxation_and_ground_state": ["The learned potential PET-OMat, first guess at the structure, which DFT may not use (6 atoms): 7 s on 4 vCPUs (Intel Xeon).", "r²SCAN single point, 3 runs (6 atoms, spin-polarised): from 18 s (5×5×5 k-mesh) to 69 s (8×8×8 k-mesh, light settings) on 4 vCPUs (Intel Xeon), summing to 1.8 min.", "r²SCAN relaxation, 2 runs (6 atoms, spin-polarised, 6 steps): 19 s (8×8×8 k-mesh) and 23 s (432 k-points) on 4 vCPUs (Intel Xeon).", "r²SCAN relaxation, 3 runs (spin-polarised): from 11 s (12 atoms, 216 k-points, 8 steps) to 16 s (12 atoms, 256 k-points, 8 steps) on 16 vCPUs (AMD EPYC), summing to 39 s.", "r²SCAN single point, 21 runs: from 7 s (6 atoms, 8×8×8 k-mesh, light settings) to 44 s (12 atoms, 256 k-points, spin-polarised, light settings) on 4 vCPUs (Intel Xeon), summing to 7.4 min.", "r²SCAN single point, 5 runs (12 atoms, spin-polarised): from 8 s to 17 s (both of those: 256 k-points, light settings) on 16 vCPUs, summing to 61 s.", "r²SCAN single point with band energies (12 atoms, 490 k-points, bands at 144 k-points, spin-polarised): 19 s on 16 vCPUs (AMD EPYC).", "r²SCAN single point with density of states (12 atoms, 108 k-points, 864-point k-mesh for the density of states, spin-polarised): 9 s on 16 vCPUs (AMD EPYC).", "r²SCAN+SOC single point with density of states (12 atoms, 108 k-points, 864-point k-mesh for the density of states): 50 s on 16 vCPUs (Intel Xeon).", "Together these used 88 vCPU-minutes."]}}